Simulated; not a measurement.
{"formula": "ScNiCuGa", "space_group": "F-43m", "property": "Bader charges", "method": {"name": "r²SCAN, with Bader's analysis of the density", "program": "our DFT code", "known_error": "In our tests on over 100 crystals, our DFT code's and VASP's mean charges of an element differed by 0.01 e in the median, and by about 0.3 e at most, in perchlorates, where our DFT code's match a calculation with all the electrons."}, "notes": ["A Bader charge is not an oxidation state: in a salt it's usually smaller, and in an alloy it also counts how the atoms share the space.", "Our own script averages the atoms' charges, and gives any maximum of the density on a bond between two like atoms of a non-metal or metalloid to those atoms.", "Electrons between the atoms, as in an electride, count as an atom's unless the density has a maximum there."], "structure": {"cell": {"a": 6.062}, "sites": [["Sc", "4a", 0, 0, 0], ["Ni", "4c", 0.25, 0.25, 0.25], ["Cu", "4d", 0.75, 0.75, 0.75], ["Ga", "4b", 0.5, 0.5, 0.5]], "relaxed_in": "r²SCAN", "starting_structure": "a calculated one from the Open Quantum Materials Database"}, "values": {"mean_charges_e": {"Sc": 1.51, "Ni": -0.78, "Cu": -0.53, "Ga": -0.2}, "mean_basin_volumes_Å3": {"Sc": 10.0, "Ni": 15.5, "Cu": 14.7, "Ga": 15.6}}, "ground_state": {"method": "r²SCAN", "program": "our DFT code", "energy_above_hull_meV_per_atom": 50, "magnetic_order": "none"}, "run_times": {"this_property": ["Our DFT code, r²SCAN single point with Bader charges (4 atoms, 16×16×16 k-mesh): 20 s on 4 vCPUs (AMD EPYC)."]}}